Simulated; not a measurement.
{"material": "amorphous Mg₀.₇Al₀.₃O₁.₁₅ on GaN", "family": "amorphous insulators on GaN and silicon carbide", "design": {"channel": "GaN", "host": "Mg", "guest": "Al", "share": 0.3, "nitrogen": 0}, "what": "one periodic stack of partly crystallised Mg₀.₇Al₀.₃O₁.₁₅ and GaN(0001), with two interfaces", "formula": "Al18Ga120Mg42H18N120O78", "method": "Quenched from the melt with the learned potential PET-MAD, and partly relaxed in r²SCAN with the channel's inner planes held. The barriers use this stack's line-up, HSE06 edges for the channel, and dielectric-dependent PBE0 edges for the vibrating glass. The channel is two mirrored halves, whose backs are capped with hydrogen and face each other across a gap.", "check_against_measurements": {"summary": "Barriers for holes were compared with 18 photoemission values from three groups, mostly of simple oxides on GaN. A change of insulator within one group's values was 0.63 eV off, against 1.03 eV for predicting no change, but among the metal oxides alone it was hardly better than predicting no change. Barriers for electrons failed the same check (1.6 eV off, no better than no change), and oxynitrides, the interface's own dipole and the other properties are unchecked.", "properties": {"barrier for holes": {"bar": "missed, with an error in a change of 0.63 eV, where 0.5 was allowed and predicting no change gives 1.03", "least_change_taken_as_resolved": "0.65 eV"}}, "failed": {"barrier for electrons": "an error in a change of 1.63 eV, against a bar of 0.50 and 1.60 for predicting no change"}}, "known_limit": "Against 12 measured cases on GaN and SiC, ten of this method's conduction edges were within about 0.8 eV, as often high as low. MgO's was about 3 eV too low, and that of an oxide of Al and Ti 1.5 eV too high. So a change in the barrier for electrons between insulators was no better than predicting none.", "caveats": ["By our own rule, a cell is partly crystallised if its cations' strongest Bragg peak is over half a perfect crystal's. Glassy ones have 0.15 to 0.4 of it, and some lie between.", "The hybrid's gaps of these glasses can miss those of real films by about 2 eV either way. Silica's is 9.9 eV against a measured 8.9 (Afanas'ev and Stesmans, 2000), and MgO's barriers on GaN are 2.3 eV for holes and 0.1 for electrons, against a measured 1.2 and 2.8 (Supardan and colleagues, 2019)."], "why_null": "On GaN, this method put the conduction edge about 3 eV too low for MgO, and 1.5 eV too high for an oxide of Al and Ti, so it gives no barrier for electrons for insulators like those.", "against_photoemission": "This very pair wasn't compared. In the check's MgO on GaN, the insulator's conduction edge over the channel's valence edge is 2.91 eV below one group's measured value, and the barrier for holes is 1.12 eV above one group's measured value. This design may miss by another amount.", "quench_ps": 13.8, "partly_crystallised": true, "strongest_bragg_peak_of_the_cations": 0.677, "barriers_ev": {"electrons": null, "holes": 1.343}, "r2scan_gap_at_one_k_point_ev": 1.902, "largest_force_left_ev_angstrom": 0.045, "structure_from_learned_potential": {"lattice_angstrom": [[9.567, 5.524, 0.0], [-9.567, 5.524, 0.0], [0.0, 0.0, 45.82]], "sites_fractional": [["Ga", 0.9989, 0.504, 0.6122], ["Ga", 0.17, 0.8349, 0.6103], ["Ga", 0.0016, 0.0032, 0.6134], ["Ga", 0.164, 0.3341, 0.6128], ["Ga", 0.3345, 0.6708, 0.6118], ["Ga", 0.3295, 0.1658, 0.6121], ["Ga", 0.4985, 0.5026, 0.6126], ["Ga", 0.6649, 0.833, 0.6134], ["Ga", 0.502, 0.003, 0.6111], ["Ga", 0.6667, 0.3356, 0.6124], ["Ga", 0.8354, 0.6677, 0.6134], ["Ga", 0.8366, 0.1695, 0.6122], ["N", 0.1669, 0.6672, 0.5978], ["N", 0.3354, 0.0034, 0.5975], ["N", 0.1651, 0.1688, 0.5983], ["N", 0.3312, 0.5013, 0.5988], ["N", 0.5016, 0.8354, 0.598], ["N", 0.4974, 0.3342, 0.5991], ["N", 0.6681, 0.6678, 0.5992], ["N", 0.8333, 0.9993, 0.5992], ["N", 0.6694, 0.1695, 0.5984], ["N", 0.8325, 0.502, 0.5981], ["N", 0.0011, 0.8359, 0.5991], ["N", 0.0005, 0.3376, 0.5983], ["Ga", 0.1667, 0.6663, 0.5553], ["Ga", 0.3339, 0.0008, 0.5551], ["Ga", 0.1663, 0.1669, 0.5557], ["Ga", 0.3329, 0.4999, 0.5559], ["Ga", 0.5005, 0.8335, 0.5555], ["Ga", 0.4997, 0.3335, 0.556], ["Ga", 0.6671, 0.6669, 0.5562], ["Ga", 0.8333, 0.9996, 0.5561], ["Ga", 0.6674, 0.1673, 0.5557], ["Ga", 0.8333, 0.5004, 0.5557], ["Ga", 0.9996, 0.8337, 0.556], ["Ga", 0.0003, 0.334, 0.5557], ["N", 0.0, 0.5, 0.5417], ["N", 0.1667, 0.8333, 0.5417], ["N", 0.0, 0.0, 0.5417], ["N", 0.1667, 0.3333, 0.5417], ["N", 0.3333, 0.6667, 0.5417], ["N", 0.3333, 0.1667, 0.5417], ["N", 0.5, 0.5, 0.5417], ["N", 0.6667, 0.8333, 0.5417], ["N", 0.5, 0.0, 0.5417], ["N", 0.6667, 0.3333, 0.5417], ["N", 0.8333, 0.6667, 0.5417], ["N", 0.8333, 0.1667, 0.5417], ["Ga", 0.0, 0.5, 0.499], ["Ga", 0.1667, 0.8333, 0.499], ["Ga", 0.0, 0.0, 0.499], ["Ga", 0.1667, 0.3333, 0.499], ["Ga", 0.3333, 0.6667, 0.499], ["Ga", 0.3333, 0.1667, 0.499], ["Ga", 0.5, 0.5, 0.499], ["Ga", 0.6667, 0.8333, 0.499], ["Ga", 0.5, 0.0, 0.499], ["Ga", 0.6667, 0.3333, 0.499], ["Ga", 0.8333, 0.6667, 0.499], ["Ga", 0.8333, 0.1667, 0.499], ["N", 0.1667, 0.6667, 0.485], ["N", 0.3333, 1.0, 0.485], ["N", 0.1667, 0.1667, 0.485], ["N", 0.3333, 0.5, 0.485], ["N", 0.5, 0.8333, 0.485], ["N", 0.5, 0.3333, 0.485], ["N", 0.6667, 0.6667, 0.485], ["N", 0.8333, 1.0, 0.485], ["N", 0.6667, 0.1667, 0.485], ["N", 0.8333, 0.5, 0.485], ["N", 0.0, 0.8333, 0.485], ["N", 1.0, 0.3333, 0.485], ["Ga", 0.1667, 0.6667, 0.4423], ["Ga", 0.3333, 1.0, 0.4423], ["Ga", 0.1667, 0.1667, 0.4423], ["Ga", 0.3333, 0.5, 0.4423], ["Ga", 0.5, 0.8333, 0.4423], ["Ga", 0.5, 0.3333, 0.4423], ["Ga", 0.6667, 0.6667, 0.4423], ["Ga", 0.8333, 1.0, 0.4423], ["Ga", 0.6667, 0.1667, 0.4423], ["Ga", 0.8333, 0.5, 0.4423], ["Ga", 0.0, 0.8333, 0.4423], ["Ga", 1.0, 0.3333, 0.4423], ["N", 0.0, 0.5, 0.4283], ["N", 0.1667, 0.8333, 0.4283], ["N", 0.0, 0.0, 0.4283], ["N", 0.1667, 0.3333, 0.4283], ["N", 0.3333, 0.6667, 0.4283], ["N", 0.3333, 0.1667, 0.4283], ["N", 0.5, 0.5, 0.4283], ["N", 0.6667, 0.8333, 0.4283], ["N", 0.5, 0.0, 0.4283], ["N", 0.6667, 0.3333, 0.4283], ["N", 0.8333, 0.6667, 0.4283], ["N", 0.8333, 0.1667, 0.4283], ["Ga", 0.0, 0.5, 0.3856], ["Ga", 0.1667, 0.8333, 0.3856], ["Ga", 0.0, 0.0, 0.3856], ["Ga", 0.1667, 0.3333, 0.3856], ["Ga", 0.3333, 0.6667, 0.3856], ["Ga", 0.3333, 0.1667, 0.3856], ["Ga", 0.5, 0.5, 0.3856], ["Ga", 0.6667, 0.8333, 0.3856], ["Ga", 0.5, 0.0, 0.3856], ["Ga", 0.6667, 0.3333, 0.3856], ["Ga", 0.8333, 0.6667, 0.3856], ["Ga", 0.8333, 0.1667, 0.3856], ["N", 0.1667, 0.6667, 0.3716], ["N", 0.3333, 1.0, 0.3716], ["N", 0.1667, 0.1667, 0.3716], ["N", 0.3333, 0.5, 0.3716], ["N", 0.5, 0.8333, 0.3716], ["N", 0.5, 0.3333, 0.3716], ["N", 0.6667, 0.6667, 0.3716], ["N", 0.8333, 1.0, 0.3716], ["N", 0.6667, 0.1667, 0.3716], ["N", 0.8333, 0.5, 0.3716], ["N", 0.0, 0.8333, 0.3716], ["N", 1.0, 0.3333, 0.3716], ["H", 0.3333, 1.0, 0.3494], ["H", 0.1667, 0.1667, 0.3494], ["H", 0.3333, 0.5, 0.3494], ["H", 0.5, 0.8333, 0.3494], ["H", 0.6667, 0.6667, 0.3494], ["H", 0.6667, 0.1667, 0.3494], ["H", 0.8333, 0.5, 0.3494], ["H", 0.0, 0.8333, 0.3494], ["H", 1.0, 0.3333, 0.3494], ["Ga", 0.0008, 0.4995, 0.0021], ["Ga", 0.1636, 0.8327, 0.0012], ["Ga", 0.9996, 0.0021, 0.9985], ["Ga", 0.163, 0.33, 0.001], ["Ga", 0.3342, 0.6719, 0.0008], ["Ga", 0.3296, 0.1659, 0.0001], ["Ga", 0.5001, 0.5014, 0.0072], ["Ga", 0.6673, 0.8348, 0.0021], ["Ga", 0.4985, 0.0006, 0.0003], ["Ga", 0.6683, 0.3366, 0.9975], ["Ga", 0.8315, 0.6663, 0.9985], ["Ga", 0.8303, 0.1689, 0.9991], ["N", 0.1659, 0.6675, 0.0152], ["N", 0.3308, 0.0004, 0.0141], ["N", 0.1652, 0.1667, 0.0147], ["N", 0.3312, 0.5005, 0.0131], ["N", 0.4992, 0.8353, 0.0153], ["N", 0.4996, 0.3329, 0.0133], ["N", 0.6678, 0.6654, 0.0152], ["N", 0.8355, 0.0047, 0.0135], ["N", 0.6644, 0.17, 0.0135], ["N", 0.8332, 0.501, 0.0132], ["N", 0.9956, 0.8333, 0.0133], ["N", 0.9993, 0.3326, 0.0149], ["Ga", 0.1665, 0.667, 0.0573], ["Ga", 0.3333, 0.9998, 0.0567], ["Ga", 0.1661, 0.1659, 0.0568], ["Ga", 0.3314, 0.5001, 0.0574], ["Ga", 0.4999, 0.8341, 0.0572], ["Ga", 0.5004, 0.3313, 0.0571], ["Ga", 0.6689, 0.6681, 0.0579], ["Ga", 0.8348, 0.0018, 0.0563], ["Ga", 0.6668, 0.1672, 0.0562], ["Ga", 0.8329, 0.5001, 0.0562], ["Ga", 0.9993, 0.8336, 0.0562], ["Ga", 0.9993, 0.3326, 0.0571], ["N", 0.0, 0.5, 0.0707], ["N", 0.1667, 0.8333, 0.0707], ["N", 0.0, 0.0, 0.0707], ["N", 0.1667, 0.3333, 0.0707], ["N", 0.3333, 0.6667, 0.0707], ["N", 0.3333, 0.1667, 0.0707], ["N", 0.5, 0.5, 0.0707], ["N", 0.6667, 0.8333, 0.0707], ["N", 0.5, 0.0, 0.0707], ["N", 0.6667, 0.3333, 0.0707], ["N", 0.8333, 0.6667, 0.0707], ["N", 0.8333, 0.1667, 0.0707], ["Ga", 0.0, 0.5, 0.1134], ["Ga", 0.1667, 0.8333, 0.1134], ["Ga", 0.0, 0.0, 0.1134], ["Ga", 0.1667, 0.3333, 0.1134], ["Ga", 0.3333, 0.6667, 0.1134], ["Ga", 0.3333, 0.1667, 0.1134], ["Ga", 0.5, 0.5, 0.1134], ["Ga", 0.6667, 0.8333, 0.1134], ["Ga", 0.5, 0.0, 0.1134], ["Ga", 0.6667, 0.3333, 0.1134], ["Ga", 0.8333, 0.6667, 0.1134], ["Ga", 0.8333, 0.1667, 0.1134], ["N", 0.1667, 0.6667, 0.1273], ["N", 0.3333, 1.0, 0.1273], ["N", 0.1667, 0.1667, 0.1273], ["N", 0.3333, 0.5, 0.1273], ["N", 0.5, 0.8333, 0.1273], ["N", 0.5, 0.3333, 0.1273], ["N", 0.6667, 0.6667, 0.1273], ["N", 0.8333, 1.0, 0.1273], ["N", 0.6667, 0.1667, 0.1273], ["N", 0.8333, 0.5, 0.1273], ["N", 0.0, 0.8333, 0.1273], ["N", 1.0, 0.3333, 0.1273], ["Ga", 0.1667, 0.6667, 0.17], ["Ga", 0.3333, 1.0, 0.17], ["Ga", 0.1667, 0.1667, 0.17], ["Ga", 0.3333, 0.5, 0.17], ["Ga", 0.5, 0.8333, 0.17], ["Ga", 0.5, 0.3333, 0.17], ["Ga", 0.6667, 0.6667, 0.17], ["Ga", 0.8333, 1.0, 0.17], ["Ga", 0.6667, 0.1667, 0.17], ["Ga", 0.8333, 0.5, 0.17], ["Ga", 0.0, 0.8333, 0.17], ["Ga", 1.0, 0.3333, 0.17], ["N", 0.0, 0.5, 0.184], ["N", 0.1667, 0.8333, 0.184], ["N", 0.0, 0.0, 0.184], ["N", 0.1667, 0.3333, 0.184], ["N", 0.3333, 0.6667, 0.184], ["N", 0.3333, 0.1667, 0.184], ["N", 0.5, 0.5, 0.184], ["N", 0.6667, 0.8333, 0.184], ["N", 0.5, 0.0, 0.184], ["N", 0.6667, 0.3333, 0.184], ["N", 0.8333, 0.6667, 0.184], ["N", 0.8333, 0.1667, 0.184], ["Ga", 0.0, 0.5, 0.2267], ["Ga", 0.1667, 0.8333, 0.2267], ["Ga", 0.0, 0.0, 0.2267], ["Ga", 0.1667, 0.3333, 0.2267], ["Ga", 0.3333, 0.6667, 0.2267], ["Ga", 0.3333, 0.1667, 0.2267], ["Ga", 0.5, 0.5, 0.2267], ["Ga", 0.6667, 0.8333, 0.2267], ["Ga", 0.5, 0.0, 0.2267], ["Ga", 0.6667, 0.3333, 0.2267], ["Ga", 0.8333, 0.6667, 0.2267], ["Ga", 0.8333, 0.1667, 0.2267], ["N", 0.1667, 0.6667, 0.2407], ["N", 0.3333, 1.0, 0.2407], ["N", 0.1667, 0.1667, 0.2407], ["N", 0.3333, 0.5, 0.2407], ["N", 0.5, 0.8333, 0.2407], ["N", 0.5, 0.3333, 0.2407], ["N", 0.6667, 0.6667, 0.2407], ["N", 0.8333, 1.0, 0.2407], ["N", 0.6667, 0.1667, 0.2407], ["N", 0.8333, 0.5, 0.2407], ["N", 0.0, 0.8333, 0.2407], ["N", 1.0, 0.3333, 0.2407], ["H", 0.3333, 1.0, 0.263], ["H", 0.1667, 0.1667, 0.263], ["H", 0.3333, 0.5, 0.263], ["H", 0.5, 0.8333, 0.263], ["H", 0.6667, 0.6667, 0.263], ["H", 0.6667, 0.1667, 0.263], ["H", 0.8333, 0.5, 0.263], ["H", 0.0, 0.8333, 0.263], ["H", 1.0, 0.3333, 0.263], ["Mg", 0.6846, 0.0086, 0.8221], ["O", 0.3089, 0.1597, 0.9604], ["O", 0.0305, 0.6656, 0.7569], ["Mg", 0.641, 0.1737, 0.9366], ["Mg", 0.4945, 0.1727, 0.6716], ["O", 0.6541, 0.8254, 0.6543], ["O", 0.5904, 0.9245, 0.8568], ["Al", 0.5002, 0.6623, 0.6753], ["O", 0.6914, 0.2892, 0.8116], ["Mg", 0.3229, 0.001, 0.773], ["O", 0.4692, 0.12, 0.9121], ["Mg", 0.7316, 0.9449, 0.887], ["Al", 0.1712, 0.7964, 0.8868], ["O", 0.4194, 0.2497, 0.8048], ["O", 0.6477, 0.6686, 0.6967], ["O", 0.8516, 0.1725, 0.6525], ["Al", 0.4822, 0.388, 0.7761], ["O", 0.9702, 0.468, 0.8016], ["O", 0.3737, 0.5441, 0.8817], ["Mg", 0.988, 0.8192, 0.7686], ["O", 0.1887, 0.8429, 0.8017], ["Mg", 0.3527, 0.8656, 0.8276], ["Mg", 0.1694, 0.8349, 0.7226], ["Mg", 0.5104, 0.8422, 0.7753], ["O", 0.3403, 0.6873, 0.6526], ["O", 0.8717, 0.1793, 0.8125], ["Mg", 0.9947, 0.5075, 0.727], ["O", 0.3244, 0.9841, 0.6953], ["Al", 0.838, 0.1788, 0.7239], ["Mg", 0.3324, 0.3379, 0.6748], ["O", 0.8644, 0.7026, 0.8026], ["O", 0.3309, 0.5263, 0.6974], ["Mg", 0.2106, 0.3562, 0.8821], ["O", 0.4947, 0.0001, 0.9602], ["O", 0.6637, 0.0237, 0.7514], ["O", 0.327, 0.8318, 0.87], ["Al", 0.1675, 0.6647, 0.9474], ["Mg", 0.3714, 0.1787, 0.8858], ["Al", 0.5254, 0.5281, 0.8819], ["Mg", 0.8307, 0.3358, 0.6728], ["Al", 0.8797, 0.2273, 0.8864], ["O", 0.1627, 0.9277, 0.9073], ["O", 0.686, 0.1653, 0.7009], ["O", 0.4467, 0.3596, 0.8649], ["Mg", 0.522, 0.0324, 0.8807], ["Al", 0.3718, 0.3522, 0.8303], ["O", 0.0177, 0.0136, 0.6548], ["Mg", 0.6904, 0.7421, 0.93], ["Mg", 0.5051, 0.0052, 0.7234], ["O", 0.4699, 0.8368, 0.6971], ["Al", 0.0056, 0.1789, 0.6747], ["O", 0.3226, 0.8316, 0.7505], ["O", 0.6532, 0.4728, 0.7607], ["O", 0.921, 0.1031, 0.8736], ["O", 0.1947, 0.1917, 0.9055], ["Mg", 0.3256, 0.0076, 0.9398], ["Mg", 0.6546, 0.177, 0.7719], ["Mg", 0.0137, 0.1331, 0.8344], ["Al", 0.0029, 0.336, 0.9464], ["O", 0.0381, 0.5002, 0.9619], ["O", 0.4671, 0.4981, 0.8051], ["O", 0.137, 0.3017, 0.9601], ["O", 0.1459, 0.6588, 0.9104], ["Mg", 0.3478, 0.5508, 0.7802], ["O", 0.1887, 0.8427, 0.6509], ["Mg", 0.3357, 0.1889, 0.7276], ["O", 0.834, 0.5301, 0.9066], ["Mg", 0.676, 0.0048, 0.6736], ["O", 0.573, 0.8074, 0.9094], ["O", 0.3387, 0.3462, 0.7536], ["Mg", 0.5079, 0.8369, 0.9458], ["Mg", 0.995, 0.8353, 0.9374], ["O", 0.8654, 0.0456, 0.6992], ["Al", 0.9815, 0.6516, 0.6767], ["O", 0.4973, 0.32, 0.6991], ["O", 0.7166, 0.1225, 0.902], ["Mg", 0.8048, 0.9812, 0.7678], ["Mg", 0.6616, 0.686, 0.7387], ["Al", 0.1896, 0.7038, 0.7781], ["O", 0.1379, 0.6611, 0.699], ["O", 0.8535, 0.855, 0.7479], ["O", 0.8195, 0.6635, 0.958], ["O", 0.4363, 0.1034, 0.8531], ["O", 0.9623, 0.1672, 0.7514], ["O", 0.4991, 0.0017, 0.6518], ["Mg", 0.8337, 0.6766, 0.8805], ["Mg", 0.6615, 0.3495, 0.7259], ["O", 0.8278, 0.3229, 0.7488], ["Mg", 0.0297, 0.8074, 0.8286], ["O", 0.6693, 0.3537, 0.9573], ["O", 0.0255, 0.0094, 0.9583], ["O", 0.6643, 0.3349, 0.6525], ["O", 0.1983, 0.3007, 0.8389], ["Al", 0.1683, 0.1684, 0.9438], ["O", 0.8449, 0.6673, 0.6543], ["O", 0.8665, 0.8411, 0.9057], ["Mg", 0.991, 0.3369, 0.7742], ["O", 0.8901, 0.353, 0.8614], ["O", 0.3114, 0.1488, 0.6531], ["O", 0.0216, 0.3511, 0.9084], ["O", 0.998, 0.5157, 0.6529], ["O", 0.0192, 0.7047, 0.8648], ["O", 0.153, 0.3273, 0.6538], ["O", 0.4903, 0.5107, 0.6532], ["Al", 0.515, 0.177, 0.8211], ["O", 0.6658, 0.6479, 0.8594], ["O", 0.4896, 0.6818, 0.7526], ["O", 0.6005, 0.541, 0.9177], ["O", 0.1548, 0.8126, 0.9604], ["O", 0.9933, 0.3266, 0.7013], ["O", 0.6794, 0.8615, 0.7994], ["O", 0.1641, 0.9892, 0.7486], ["O", 0.5031, 0.0242, 0.8018], ["Al", 0.3508, 0.8511, 0.6702], ["Mg", 0.6868, 0.6975, 0.8171], ["Mg", 0.8308, 0.8282, 0.677], ["Al", 0.8607, 0.3313, 0.8243], ["Al", 0.1681, 0.9813, 0.6701], ["Mg", 0.1662, 0.5127, 0.673], ["O", 0.1669, 0.1911, 0.7026], ["O", 0.3286, 0.7051, 0.8001], ["Al", 0.7241, 0.5047, 0.9351], ["Mg", 0.3467, 0.6787, 0.7249], ["Mg", 0.9807, 0.5187, 0.8874], ["O", 0.4881, 0.1577, 0.7492], ["Mg", 0.4414, 0.7415, 0.8769], ["Mg", 0.8442, 0.5307, 0.7827], ["Mg", 0.0134, 0.0292, 0.7276], ["O", 0.3264, 0.6889, 0.961], ["O", 0.6502, 0.8138, 0.9641], ["O", 0.1696, 0.5019, 0.7549], ["O", 0.8407, 0.5036, 0.6999], ["Mg", 0.6579, 0.5022, 0.6754], ["O", 0.035, 0.9727, 0.8429], ["Mg", 0.035, 0.0026, 0.8853], ["O", 0.0287, 0.8402, 0.6935], ["O", 0.8382, 0.2117, 0.96], ["Mg", 0.196, 0.3621, 0.7277]]}, "structure_after_r2scan": {"lattice_angstrom": [[9.567, 5.524, 0.0], [-9.567, 5.524, 0.0], [0.0, 0.0, 45.82]], "sites_fractional": [["Ga", 0.9983, 0.5014, 0.612], ["Ga", 0.1702, 0.8324, 0.6099], ["Ga", 0.0019, 0.0006, 0.6135], ["Ga", 0.1639, 0.3318, 0.6129], ["Ga", 0.3341, 0.6681, 0.6115], ["Ga", 0.3294, 0.1632, 0.6124], ["Ga", 0.4984, 0.5007, 0.6129], ["Ga", 0.6651, 0.8309, 0.6132], ["Ga", 0.5022, 0.0007, 0.6109], ["Ga", 0.6661, 0.333, 0.6124], ["Ga", 0.8348, 0.665, 0.6133], ["Ga", 0.837, 0.1673, 0.6121], ["N", 0.1666, 0.6647, 0.5974], ["N", 0.3358, 0.0018, 0.5972], ["N", 0.1653, 0.1667, 0.5984], ["N", 0.3313, 0.4991, 0.5987], ["N", 0.5015, 0.8331, 0.5977], ["N", 0.497, 0.3323, 0.5991], ["N", 0.6679, 0.6657, 0.5991], ["N", 0.834, 0.9974, 0.5991], ["N", 0.6697, 0.1674, 0.5982], ["N", 0.832, 0.4997, 0.598], ["N", 0.0011, 0.8334, 0.5989], ["N", 0.0008, 0.3356, 0.5982], ["Ga", 0.1666, 0.6659, 0.5553], ["Ga", 0.3341, 0.0009, 0.5552], ["Ga", 0.1664, 0.1667, 0.5559], ["Ga", 0.3329, 0.4996, 0.5561], ["Ga", 0.5005, 0.8333, 0.5556], ["Ga", 0.4995, 0.3333, 0.5563], ["Ga", 0.6671, 0.6666, 0.5563], ["Ga", 0.8334, 0.9994, 0.5563], ["Ga", 0.6674, 0.1671, 0.5558], ["Ga", 0.8332, 0.5002, 0.5558], ["Ga", 0.9995, 0.8334, 0.5561], ["Ga", 0.0004, 0.3339, 0.5558], ["N", 0.0, 0.5, 0.5417], ["N", 0.1667, 0.8333, 0.5417], ["N", 0.0, 0.0, 0.5417], ["N", 0.1667, 0.3333, 0.5417], ["N", 0.3333, 0.6667, 0.5417], ["N", 0.3333, 0.1667, 0.5417], ["N", 0.5, 0.5, 0.5417], ["N", 0.6667, 0.8333, 0.5417], ["N", 0.5, 0.0, 0.5417], ["N", 0.6667, 0.3333, 0.5417], ["N", 0.8333, 0.6667, 0.5417], ["N", 0.8333, 0.1667, 0.5417], ["Ga", 0.0, 0.5, 0.499], ["Ga", 0.1667, 0.8333, 0.499], ["Ga", 0.0, 0.0, 0.499], ["Ga", 0.1667, 0.3333, 0.499], ["Ga", 0.3333, 0.6667, 0.499], ["Ga", 0.3333, 0.1667, 0.499], ["Ga", 0.5, 0.5, 0.499], ["Ga", 0.6667, 0.8333, 0.499], ["Ga", 0.5, 0.0, 0.499], ["Ga", 0.6667, 0.3333, 0.499], ["Ga", 0.8333, 0.6667, 0.499], ["Ga", 0.8333, 0.1667, 0.499], ["N", 0.1667, 0.6667, 0.485], ["N", 0.3333, 1.0, 0.485], ["N", 0.1667, 0.1667, 0.485], ["N", 0.3333, 0.5, 0.485], ["N", 0.5, 0.8333, 0.485], ["N", 0.5, 0.3333, 0.485], ["N", 0.6667, 0.6667, 0.485], ["N", 0.8333, 1.0, 0.485], ["N", 0.6667, 0.1667, 0.485], ["N", 0.8333, 0.5, 0.485], ["N", 0.0, 0.8333, 0.485], ["N", 1.0, 0.3333, 0.485], ["Ga", 0.1667, 0.6667, 0.4423], ["Ga", 0.3333, 1.0, 0.4423], ["Ga", 0.1667, 0.1667, 0.4423], ["Ga", 0.3333, 0.5, 0.4423], ["Ga", 0.5, 0.8333, 0.4423], ["Ga", 0.5, 0.3333, 0.4423], ["Ga", 0.6667, 0.6667, 0.4423], ["Ga", 0.8333, 1.0, 0.4423], ["Ga", 0.6667, 0.1667, 0.4423], ["Ga", 0.8333, 0.5, 0.4423], ["Ga", 0.0, 0.8333, 0.4423], ["Ga", 1.0, 0.3333, 0.4423], ["N", 0.0, 0.5, 0.4283], ["N", 0.1667, 0.8333, 0.4283], ["N", 0.0, 0.0, 0.4283], ["N", 0.1667, 0.3333, 0.4283], ["N", 0.3333, 0.6667, 0.4283], ["N", 0.3333, 0.1667, 0.4283], ["N", 0.5, 0.5, 0.4283], ["N", 0.6667, 0.8333, 0.4283], ["N", 0.5, 0.0, 0.4283], ["N", 0.6667, 0.3333, 0.4283], ["N", 0.8333, 0.6667, 0.4283], ["N", 0.8333, 0.1667, 0.4283], ["Ga", 0.0, 0.5, 0.3856], ["Ga", 0.1667, 0.8333, 0.3856], ["Ga", 0.0, 0.0, 0.3856], ["Ga", 0.1667, 0.3333, 0.3856], ["Ga", 0.3333, 0.6667, 0.3856], ["Ga", 0.3333, 0.1667, 0.3856], ["Ga", 0.5, 0.5, 0.3856], ["Ga", 0.6667, 0.8333, 0.3856], ["Ga", 0.5, 0.0, 0.3856], ["Ga", 0.6667, 0.3333, 0.3856], ["Ga", 0.8333, 0.6667, 0.3856], ["Ga", 0.8333, 0.1667, 0.3856], ["N", 0.1667, 0.6667, 0.3716], ["N", 0.3333, 1.0, 0.3716], ["N", 0.1667, 0.1667, 0.3716], ["N", 0.3333, 0.5, 0.3716], ["N", 0.5, 0.8333, 0.3716], ["N", 0.5, 0.3333, 0.3716], ["N", 0.6667, 0.6667, 0.3716], ["N", 0.8333, 1.0, 0.3716], ["N", 0.6667, 0.1667, 0.3716], ["N", 0.8333, 0.5, 0.3716], ["N", 0.0, 0.8333, 0.3716], ["N", 1.0, 0.3333, 0.3716], ["H", 0.3333, 1.0, 0.3494], ["H", 0.1667, 0.1667, 0.3494], ["H", 0.3333, 0.5, 0.3494], ["H", 0.5, 0.8333, 0.3494], ["H", 0.6667, 0.6667, 0.3494], ["H", 0.6667, 0.1667, 0.3494], ["H", 0.8333, 0.5, 0.3494], ["H", 0.0, 0.8333, 0.3494], ["H", 1.0, 0.3333, 0.3494], ["Ga", 0.0018, 0.4988, 0.0017], ["Ga", 0.1644, 0.8321, 0.0007], ["Ga", 0.001, 0.0016, 0.998], ["Ga", 0.1637, 0.3291, 0.0007], ["Ga", 0.3351, 0.6715, 0.0004], ["Ga", 0.3308, 0.1655, 0.9996], ["Ga", 0.5012, 0.5015, 0.0067], ["Ga", 0.6684, 0.834, 0.0018], ["Ga", 0.4997, 0.0001, 1.0], ["Ga", 0.6695, 0.3361, 0.9972], ["Ga", 0.8325, 0.6657, 0.9981], ["Ga", 0.8313, 0.1685, 0.9988], ["N", 0.1668, 0.667, 0.015], ["N", 0.3318, 0.9999, 0.0138], ["N", 0.1663, 0.1662, 0.0145], ["N", 0.3318, 0.5, 0.013], ["N", 0.5003, 0.8347, 0.0152], ["N", 0.5007, 0.3328, 0.0131], ["N", 0.6692, 0.665, 0.0152], ["N", 0.8367, 0.0043, 0.0133], ["N", 0.6656, 0.1697, 0.0133], ["N", 0.8345, 0.5007, 0.0131], ["N", 0.9968, 0.833, 0.0131], ["N", 0.0004, 0.3322, 0.0148], ["Ga", 0.1665, 0.667, 0.057], ["Ga", 0.3333, 0.9997, 0.0564], ["Ga", 0.1661, 0.1658, 0.0566], ["Ga", 0.3314, 0.5, 0.0571], ["Ga", 0.4999, 0.8341, 0.057], ["Ga", 0.5004, 0.3312, 0.0568], ["Ga", 0.669, 0.668, 0.0576], ["Ga", 0.835, 0.0019, 0.056], ["Ga", 0.6668, 0.1672, 0.0559], ["Ga", 0.8331, 0.5002, 0.056], ["Ga", 0.9993, 0.8335, 0.056], ["Ga", 0.9994, 0.3326, 0.0569], ["N", 0.0, 0.5, 0.0707], ["N", 0.1667, 0.8333, 0.0707], ["N", 0.0, 0.0, 0.0707], ["N", 0.1667, 0.3333, 0.0707], ["N", 0.3333, 0.6667, 0.0707], ["N", 0.3333, 0.1667, 0.0707], ["N", 0.5, 0.5, 0.0707], ["N", 0.6667, 0.8333, 0.0707], ["N", 0.5, 0.0, 0.0707], ["N", 0.6667, 0.3333, 0.0707], ["N", 0.8333, 0.6667, 0.0707], ["N", 0.8333, 0.1667, 0.0707], ["Ga", 0.0, 0.5, 0.1134], ["Ga", 0.1667, 0.8333, 0.1134], ["Ga", 0.0, 0.0, 0.1134], ["Ga", 0.1667, 0.3333, 0.1134], ["Ga", 0.3333, 0.6667, 0.1134], ["Ga", 0.3333, 0.1667, 0.1134], ["Ga", 0.5, 0.5, 0.1134], ["Ga", 0.6667, 0.8333, 0.1134], ["Ga", 0.5, 0.0, 0.1134], ["Ga", 0.6667, 0.3333, 0.1134], ["Ga", 0.8333, 0.6667, 0.1134], ["Ga", 0.8333, 0.1667, 0.1134], ["N", 0.1667, 0.6667, 0.1273], ["N", 0.3333, 1.0, 0.1273], ["N", 0.1667, 0.1667, 0.1273], ["N", 0.3333, 0.5, 0.1273], ["N", 0.5, 0.8333, 0.1273], ["N", 0.5, 0.3333, 0.1273], ["N", 0.6667, 0.6667, 0.1273], ["N", 0.8333, 1.0, 0.1273], ["N", 0.6667, 0.1667, 0.1273], ["N", 0.8333, 0.5, 0.1273], ["N", 0.0, 0.8333, 0.1273], ["N", 1.0, 0.3333, 0.1273], ["Ga", 0.1667, 0.6667, 0.17], ["Ga", 0.3333, 1.0, 0.17], ["Ga", 0.1667, 0.1667, 0.17], ["Ga", 0.3333, 0.5, 0.17], ["Ga", 0.5, 0.8333, 0.17], ["Ga", 0.5, 0.3333, 0.17], ["Ga", 0.6667, 0.6667, 0.17], ["Ga", 0.8333, 1.0, 0.17], ["Ga", 0.6667, 0.1667, 0.17], ["Ga", 0.8333, 0.5, 0.17], ["Ga", 0.0, 0.8333, 0.17], ["Ga", 1.0, 0.3333, 0.17], ["N", 0.0, 0.5, 0.184], ["N", 0.1667, 0.8333, 0.184], ["N", 0.0, 0.0, 0.184], ["N", 0.1667, 0.3333, 0.184], ["N", 0.3333, 0.6667, 0.184], ["N", 0.3333, 0.1667, 0.184], ["N", 0.5, 0.5, 0.184], ["N", 0.6667, 0.8333, 0.184], ["N", 0.5, 0.0, 0.184], ["N", 0.6667, 0.3333, 0.184], ["N", 0.8333, 0.6667, 0.184], ["N", 0.8333, 0.1667, 0.184], ["Ga", 0.0, 0.5, 0.2267], ["Ga", 0.1667, 0.8333, 0.2267], ["Ga", 0.0, 0.0, 0.2267], ["Ga", 0.1667, 0.3333, 0.2267], ["Ga", 0.3333, 0.6667, 0.2267], ["Ga", 0.3333, 0.1667, 0.2267], ["Ga", 0.5, 0.5, 0.2267], ["Ga", 0.6667, 0.8333, 0.2267], ["Ga", 0.5, 0.0, 0.2267], ["Ga", 0.6667, 0.3333, 0.2267], ["Ga", 0.8333, 0.6667, 0.2267], ["Ga", 0.8333, 0.1667, 0.2267], ["N", 0.1667, 0.6667, 0.2407], ["N", 0.3333, 1.0, 0.2407], ["N", 0.1667, 0.1667, 0.2407], ["N", 0.3333, 0.5, 0.2407], ["N", 0.5, 0.8333, 0.2407], ["N", 0.5, 0.3333, 0.2407], ["N", 0.6667, 0.6667, 0.2407], ["N", 0.8333, 1.0, 0.2407], ["N", 0.6667, 0.1667, 0.2407], ["N", 0.8333, 0.5, 0.2407], ["N", 0.0, 0.8333, 0.2407], ["N", 1.0, 0.3333, 0.2407], ["H", 0.3333, 1.0, 0.263], ["H", 0.1667, 0.1667, 0.263], ["H", 0.3333, 0.5, 0.263], ["H", 0.5, 0.8333, 0.263], ["H", 0.6667, 0.6667, 0.263], ["H", 0.6667, 0.1667, 0.263], ["H", 0.8333, 0.5, 0.263], ["H", 0.0, 0.8333, 0.263], ["H", 1.0, 0.3333, 0.263], ["Mg", 0.6884, 0.0055, 0.8221], ["O", 0.3109, 0.1588, 0.96], ["O", 0.0275, 0.6578, 0.7559], ["Mg", 0.6429, 0.1718, 0.936], ["Mg", 0.4944, 0.1662, 0.672], ["O", 0.6551, 0.8224, 0.6538], ["O", 0.596, 0.923, 0.8568], ["Al", 0.5005, 0.6625, 0.6759], ["O", 0.6889, 0.2696, 0.8119], ["Mg", 0.3201, 0.9893, 0.772], ["O", 0.4712, 0.116, 0.9117], ["Mg", 0.7361, 0.9436, 0.887], ["Al", 0.1732, 0.7936, 0.8862], ["O", 0.4239, 0.2481, 0.8049], ["O", 0.6481, 0.6662, 0.6966], ["O", 0.8523, 0.169, 0.6522], ["Al", 0.4849, 0.3853, 0.7765], ["O", 0.9657, 0.4607, 0.8007], ["O", 0.3781, 0.5417, 0.881], ["Mg", 0.9888, 0.8142, 0.7678], ["O", 0.1824, 0.8315, 0.8003], ["Mg", 0.3436, 0.8528, 0.8265], ["Mg", 0.1674, 0.8258, 0.7219], ["Mg", 0.508, 0.8356, 0.7756], ["O", 0.3387, 0.6826, 0.6521], ["O", 0.8778, 0.1752, 0.8122], ["Mg", 0.9904, 0.4982, 0.7266], ["O", 0.3253, 0.9734, 0.6947], ["Al", 0.8333, 0.17, 0.724], ["Mg", 0.3325, 0.3355, 0.6754], ["O", 0.8636, 0.6995, 0.802], ["O", 0.3293, 0.5211, 0.6974], ["Mg", 0.2136, 0.3553, 0.8818], ["O", 0.4968, 0.9984, 0.96], ["O", 0.6653, 0.0189, 0.7505], ["O", 0.327, 0.8245, 0.8691], ["Al", 0.1679, 0.6627, 0.9471], ["Mg", 0.3742, 0.1751, 0.8852], ["Al", 0.5287, 0.5249, 0.8817], ["Mg", 0.8281, 0.3293, 0.6727], ["Al", 0.883, 0.2257, 0.8861], ["O", 0.1648, 0.9249, 0.9068], ["O", 0.6823, 0.1569, 0.7001], ["O", 0.4532, 0.3569, 0.865], ["Mg", 0.5243, 0.0289, 0.88], ["Al", 0.3775, 0.3501, 0.8305], ["O", 0.0189, 0.0063, 0.6546], ["Mg", 0.6919, 0.74, 0.9297], ["Mg", 0.5027, 0.9961, 0.7229], ["O", 0.4709, 0.8261, 0.6962], ["Al", 0.0065, 0.1795, 0.6755], ["O", 0.3201, 0.8214, 0.7497], ["O", 0.6539, 0.4634, 0.761], ["O", 0.9256, 0.1024, 0.8735], ["O", 0.1972, 0.1905, 0.9053], ["Mg", 0.3272, 0.006, 0.9393], ["Mg", 0.6509, 0.1691, 0.7712], ["Mg", 0.02, 0.1324, 0.8342], ["Al", 0.0045, 0.3345, 0.946], ["O", 0.0392, 0.4984, 0.9617], ["O", 0.4725, 0.4967, 0.8054], ["O", 0.1385, 0.3001, 0.9598], ["O", 0.1462, 0.6568, 0.9102], ["Mg", 0.3486, 0.5444, 0.7804], ["O", 0.1923, 0.8392, 0.65], ["Mg", 0.3351, 0.1848, 0.7283], ["O", 0.8344, 0.5268, 0.9062], ["Mg", 0.6779, 0.0008, 0.6732], ["O", 0.5751, 0.8058, 0.9091], ["O", 0.34, 0.3437, 0.7543], ["Mg", 0.509, 0.8345, 0.9453], ["Mg", 0.9972, 0.834, 0.9369], ["O", 0.8649, 0.0408, 0.6988], ["Al", 0.9768, 0.6426, 0.6769], ["O", 0.4947, 0.314, 0.699], ["O", 0.7201, 0.1218, 0.9016], ["Mg", 0.8053, 0.9763, 0.7679], ["Mg", 0.6622, 0.6864, 0.7386], ["Al", 0.185, 0.6899, 0.777], ["O", 0.1329, 0.651, 0.6985], ["O", 0.8549, 0.8522, 0.7474], ["O", 0.8215, 0.6619, 0.9576], ["O", 0.4332, 0.0953, 0.8528], ["O", 0.9616, 0.1619, 0.751], ["O", 0.5003, 0.9964, 0.6513], ["Mg", 0.8362, 0.6748, 0.8801], ["Mg", 0.6584, 0.3421, 0.726], ["O", 0.8246, 0.3134, 0.748], ["Mg", 0.0286, 0.8034, 0.828], ["O", 0.6708, 0.3522, 0.9571], ["O", 0.0282, 0.0083, 0.9579], ["O", 0.6621, 0.3293, 0.6523], ["O", 0.2042, 0.2997, 0.8389], ["Al", 0.1707, 0.1679, 0.9434], ["O", 0.8426, 0.6611, 0.654], ["O", 0.8681, 0.8396, 0.9054], ["Mg", 0.9876, 0.3284, 0.774], ["O", 0.8944, 0.3505, 0.8609], ["O", 0.3108, 0.1423, 0.6531], ["O", 0.0236, 0.3497, 0.9082], ["O", 0.9953, 0.5101, 0.6525], ["O", 0.0209, 0.702, 0.8643], ["O", 0.1528, 0.324, 0.6536], ["O", 0.49, 0.5086, 0.6533], ["Al", 0.5109, 0.1653, 0.8206], ["O", 0.6683, 0.6446, 0.8591], ["O", 0.4889, 0.6765, 0.7527], ["O", 0.6014, 0.5387, 0.9177], ["O", 0.1557, 0.8107, 0.9602], ["O", 0.99, 0.3205, 0.7008], ["O", 0.6781, 0.8568, 0.7991], ["O", 0.1643, 0.9836, 0.7474], ["O", 0.494, 0.012, 0.8007], ["Al", 0.3522, 0.8459, 0.6696], ["Mg", 0.685, 0.6918, 0.8166], ["Mg", 0.8321, 0.8243, 0.6771], ["Al", 0.8614, 0.3244, 0.8239], ["Al", 0.1677, 0.9726, 0.6695], ["Mg", 0.1648, 0.5086, 0.673], ["O", 0.1655, 0.1905, 0.7027], ["O", 0.3242, 0.6953, 0.7997], ["Al", 0.7256, 0.5031, 0.9348], ["Mg", 0.346, 0.672, 0.7251], ["Mg", 0.9815, 0.5161, 0.8869], ["O", 0.4854, 0.1479, 0.7483], ["Mg", 0.4462, 0.7391, 0.8761], ["Mg", 0.8452, 0.5292, 0.7822], ["Mg", 0.0139, 0.0277, 0.7278], ["O", 0.3272, 0.6874, 0.9606], ["O", 0.6494, 0.8092, 0.964], ["O", 0.1683, 0.4994, 0.7549], ["O", 0.836, 0.4951, 0.6995], ["Mg", 0.6558, 0.4973, 0.6758], ["O", 0.0403, 0.9713, 0.8428], ["Mg", 0.0378, 0.0012, 0.8849], ["O", 0.0284, 0.831, 0.6926], ["O", 0.8401, 0.2098, 0.9597], ["Mg", 0.1972, 0.3596, 0.7281]]}, "definitions": "The barrier for holes is the channel's valence edge less the insulator's, and that for electrons is the insulator's conduction edge less the channel's. By our own rule, the glass's valence edge passes over one filled level for every 20 anions, which in oxides usually puts it 0.2 to 0.7 eV under the highest, and with nitrogen can put it further. Its conduction edge passes over up to as many empty levels that are spread over fewer than ten atoms.", "run_times": ["r²SCAN and HSE06 on the channel's crystal (4 atoms): 11 s on 16 vCPUs (Intel Xeon).", "melt, quench and vibrations of the glass with PET-MAD, 6 runs (129 atoms): 3,215 to 3,412 s each on 4 vCPUs (AMD EPYC).", "r²SCAN relaxation of the glass in the DFT code, 6 runs (129 atoms): 93 to 545 s each on 16 vCPUs (AMD EPYC, Intel Xeon).", "levels of the glass in the DFT code, once with HSE06 and twice with dielectric-dependent PBE0, 6 runs (129 atoms): 276 to 616 s each on 16 vCPUs (AMD EPYC, Intel Xeon).", "melt and quench of the insulator on the channel with PET-MAD, 10 runs (306 atoms): 802 to 1,807 s each on 16 vCPUs (AMD EPYC, Intel Xeon).", "r²SCAN relaxation of the stack in the DFT code, 10 runs (396 atoms): 288 to 1,041 s each on 16 vCPUs (AMD EPYC, Intel Xeon)."]}